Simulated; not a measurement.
{"material": "amorphous SiO₂/largely crystalline HfO₂ with an oxide layer of 75% Lu and 25% V", "family": "dipole layers between amorphous silica and largely crystalline hafnia", "design": {"dopant": "Lu", "codopant": "V", "share": 25}, "added_cations_1e14_per_cm2": {"Lu": 5.44, "V": 1.81}, "method": "Learned potentials made this structure. NEP89 quenched the two films, and PET-MAD relaxed them, and then, with every mass set to 25 u, melted the middle of the stack at 5000 K, held it at 3200 K for 4.5 ps, cooled it to 1400 K in 9 ps and then to 100 K, and relaxed it. r²SCAN at 500 eV (PAW, Γ point, dipole correction) then relaxed it for up to 12 steps, towards 0.12 eV/Å. Atoms tagged 0 stayed where the potentials put them, and those tagged 2 moved as one body. The undoped stacks' and crystalline oxides' values were calculated beforehand in the DFT code, with the same PAW files. A threshold shift is the vacuum step of a blank, which is the same stack with a layer of HfO₂, less this stack's.", "check_against_measurements": "This method missed its check: for six elements, differences between mean shifts were 0.32 V off, where 0.25 was allowed and predicting no change gives 0.44. That supports a large change's direction, and not its size. The other quantities are unchecked. No measured shift was compared for Lu. No measured shift was compared for V.", "limits": "There is no silicon channel, gate metal or fixed charge, and the layer was put at the interface by hand. The potentials have no explicit long-range electrostatics. PET-MAD's energies favour large dipoles more than r²SCAN's do, so it probably exaggerates differences between layers. The slab's free faces can set its gap. The melt's height is fixed by an assumed volume for each oxide, which the added thickness mostly repeats.", "note": "This is one small glass. Its step scatters from glass to glass by 0.6 to 1.2 V, depending on the layer, so only the mean of many is a prediction. A state's shares are as the DFT code divides it among the atoms, and another division would give other shares.", "zero_of_the_shifts": "The blank only adds HfO₂ to HfO₂, which should shift nothing, yet its vacuum step lies 0.26 ± 0.05 V from that of the stack with no layer, for an unknown cause. So the zero of these shifts is unsure by about that much, and those from the blank were mostly more negative than the measured ones. This layer's mean shift is negative from the blank and positive from the stack with no layer, so the calculation doesn't show which way it moves a threshold.", "threshold_shift_of_all_cells_V": {"mean": -0.107, "standard_error": 0.081, "cells": 127, "mean_from_the_stack_with_no_layer": 0.166}, "r2SCAN": {"vacuum_step_hafnia_less_silica_eV": -2.194, "slab_gap_eV": 1.987, "highest_filled_state_shares": {"Si": 0.02, "O": 0.9, "Hf": 0.0, "V": 0.0, "Lu": 0.08}, "lowest_empty_state_shares": {"Si": 0.0, "O": 0.29, "Hf": 0.04, "V": 0.67, "Lu": 0.01}, "threshold_shift_V": 0.821, "largest_force_left_eV_per_angstrom": 0.083, "dopants": {"Lu": {"effective_coordination_number": 4.95, "oxygen_bond_angstrom": 2.188, "share_of_its_oxygens_on_Si": 0.52, "share_of_its_oxygens_on_Hf": 0.33}, "V": {"effective_coordination_number": 3.36, "oxygen_bond_angstrom": 1.698, "share_of_its_oxygens_on_Si": 0.12, "share_of_its_oxygens_on_Hf": 0.5}}, "Si_O_Si_bridges": 42, "oxygens_on_one_Si": 12, "O_O_bonds": 0}, "structure_from_the_learned_potentials": {"cell_angstrom": [10.5, 10.5, 29.0], "elements": "Si Si Si O Si O Si O O O O Si Si Si Si O O Si O Si Si O O Si O Si O O Si O O Si O Si O Si Si O Si Si Si O O O O O O O O Si O O O O Si O O O O O O O O O O O O O O O O O O Hf Hf O O O O O O O O O Hf O O O O O O O O Hf O O O Hf O Hf O O Hf O Hf Hf Hf O O O Hf O O Hf Hf O O Hf O O Hf Hf O O O Hf Hf O O Hf Hf O Hf O O O O Hf Hf O O Hf O O O O O O V Lu O O O O Lu Lu Lu Lu O O V O O O Lu O", "tags": "1011110001110111010111011010011010000100011100000101010010010000010101112111121121112221222121112212112211222222221122221121211112112121121212211111111111111111111111", "positions_angstrom": [[2.803, 7.435, 11.079], [4.583, 10.281, 6.129], [5.541, 6.349, 11.058], [0.69, 0.114, 11.143], [7.855, 9.655, 16.3], [8.244, 3.806, 10.098], [7.96, 3.932, 8.515], [3.571, 0.845, 5.372], [2.392, 4.998, 7.634], [1.526, 4.696, 13.164], [5.848, 6.946, 9.616], [7.545, 0.016, 13.338], [2.43, 1.911, 5.888], [7.57, 5.985, 13.191], [4.318, 3.324, 10.427], [2.926, 0.843, 9.874], [4.439, 0.126, 7.732], [1.556, 3.817, 11.708], [9.932, 1.533, 7.388], [9.183, 4.816, 10.959], [9.646, 10.207, 10.892], [4.37, 7.321, 11.69], [4.771, 2.489, 8.91], [2.277, 10.334, 10.981], [5.281, 4.691, 10.895], [3.667, 1.329, 8.534], [3.043, 6.417, 9.81], [2.744, 3.464, 5.46], [8.448, 7.494, 6.686], [2.348, 1.668, 19.878], [3.937, 7.041, 14.557], [3.612, 7.319, 6.417], [1.949, 7.315, 12.417], [7.721, 10.218, 5.948], [0.664, 5.128, 5.768], [2.115, 6.365, 8.465], [6.062, 6.389, 8.155], [1.627, 2.498, 15.067], [2.249, 4.91, 6.009], [8.604, 1.15, 8.241], [9.87, 1.815, 5.784], [2.789, 3.913, 10.595], [2.524, 8.851, 10.346], [9.764, 8.686, 10.332], [9.361, 3.34, 5.447], [0.924, 1.578, 5.319], [7.606, 2.42, 8.057], [9.434, 7.773, 7.964], [8.337, 8.736, 5.646], [9.836, 7.361, 9.454], [4.711, 6.505, 7.295], [4.619, 2.338, 11.656], [7.852, 10.403, 7.561], [8.731, 10.21, 12.22], [9.651, 4.77, 6.19], [9.295, 4.494, 7.763], [0.707, 6.569, 9.194], [6.132, 10.405, 5.603], [3.072, 6.178, 5.36], [8.96, 6.245, 10.226], [4.128, 8.732, 5.83], [7.008, 7.414, 7.38], [8.808, 6.131, 5.856], [6.715, 4.896, 8.145], [2.352, 7.602, 7.426], [6.391, 5.118, 13.876], [8.712, 0.802, 5.205], [3.1, 10.339, 12.388], [2.51, 1.845, 7.516], [9.004, 0.709, 9.75], [8.395, 6.866, 14.209], [0.202, 4.297, 10.947], [8.899, 1.542, 23.722], [3.37, 6.57, 19.626], [8.692, 10.33, 19.573], [7.592, 3.351, 18.011], [7.137, 1.551, 13.257], [8.869, 3.292, 21.768], [0.137, 3.269, 18.129], [1.759, 7.053, 18.594], [1.215, 8.528, 23.795], [4.359, 8.491, 20.029], [7.659, 4.944, 19.926], [4.58, 10.01, 17.907], [5.024, 5.03, 22.252], [8.903, 8.534, 23.731], [8.866, 10.281, 21.776], [1.185, 8.073, 15.993], [6.144, 3.283, 21.955], [3.654, 1.534, 23.734], [8.872, 6.792, 21.766], [4.915, 1.445, 19.936], [0.899, 6.786, 21.966], [3.658, 3.237, 19.682], [2.619, 5.304, 16.272], [10.15, 5.032, 20.142], [3.655, 8.525, 23.722], [7.613, 6.783, 23.348], [0.124, 5.033, 15.655], [10.279, 5.038, 22.253], [6.479, 5.394, 16.518], [9.837, 8.5, 19.958], [7.608, 3.287, 23.348], [3.62, 6.763, 21.774], [8.936, 6.616, 19.679], [3.473, 10.363, 19.669], [10.279, 8.533, 22.265], [3.614, 10.287, 21.777], [3.615, 3.274, 21.768], [3.653, 5.021, 23.728], [10.28, 1.535, 22.26], [1.213, 1.536, 23.79], [1.21, 5.036, 23.786], [7.611, 10.285, 23.356], [5.901, 8.374, 18.301], [2.429, 4.677, 19.123], [0.892, 3.285, 21.969], [2.364, 10.281, 23.365], [6.464, 8.531, 23.78], [0.893, 10.283, 21.982], [8.972, 3.327, 19.591], [6.244, 5.049, 18.456], [6.458, 5.034, 23.777], [6.27, 9.535, 13.206], [8.9, 5.042, 23.719], [1.114, 5.186, 17.548], [6.372, 1.801, 18.275], [3.668, 10.453, 14.995], [7.662, 1.595, 19.824], [2.363, 6.777, 23.359], [0.469, 8.504, 17.702], [9.93, 6.466, 17.839], [5.023, 1.535, 22.258], [7.365, 6.898, 18.413], [6.461, 1.54, 23.781], [10.145, 1.535, 20.113], [1.859, 9.816, 18.724], [5.031, 8.529, 22.255], [0.927, 1.405, 18.449], [6.139, 10.284, 21.971], [7.082, 9.169, 19.646], [2.363, 3.281, 23.357], [6.145, 6.78, 21.957], [4.777, 5.015, 20.176], [8.507, 4.858, 12.423], [5.36, 1.514, 16.397], [9.033, 8.627, 16.774], [6.798, 6.734, 11.972], [0.581, 3.689, 14.492], [3.146, 1.781, 13.535], [4.995, 3.399, 18.19], [4.76, 6.659, 18.207], [4.467, 3.321, 14.231], [8.156, 10.267, 14.868], [8.295, 6.604, 16.254], [4.385, 8.84, 13.459], [6.115, 3.229, 12.909], [4.678, 5.171, 15.319], [9.736, 3.001, 14.023], [1.615, 2.344, 12.281], [4.012, 0.566, 16.532], [10.088, 0.006, 18.024], [2.758, 1.446, 17.286], [6.574, 8.604, 16.391], [1.843, 6.656, 14.525], [7.525, 0.242, 17.518]]}, "structure_after_r2SCAN": {"cell_angstrom": [10.5, 10.5, 29.0], "elements": "Si Si Si O Si O Si O O O O Si Si Si Si O O Si O Si Si O O Si O Si O O Si O O Si O Si O Si Si O Si Si Si O O O O O O O O Si O O O O Si O O O O O O O O O O O O O O O O O O Hf Hf O O O O O O O O O Hf O O O O O O O O Hf O O O Hf O Hf O O Hf O Hf Hf Hf O O O Hf O O Hf Hf O O Hf O O Hf Hf O O O Hf Hf O O Hf Hf O Hf O O O O Hf Hf O O Hf O O O O O O V Lu O O O O Lu Lu Lu Lu O O V O O O Lu O", "tags": "1011110001110111010111011010011010000100011100000101010010010000010101112111121121112221222121112212112211222222221122221121211112112121121212211111111111111111111111", "positions_angstrom": [[2.941, 7.387, 11.044], [4.583, 10.281, 6.129], [5.68, 6.287, 11.031], [0.818, 0.103, 11.123], [8.468, 9.193, 16.102], [8.286, 3.766, 10.085], [7.96, 3.932, 8.515], [3.571, 0.845, 5.372], [2.392, 4.998, 7.634], [1.615, 4.675, 13.088], [5.914, 6.959, 9.611], [7.798, -0.151, 13.354], [2.43, 1.911, 5.888], [7.772, 5.898, 13.082], [4.434, 3.276, 10.426], [2.994, 0.831, 9.9], [4.439, 0.126, 7.732], [1.65, 3.755, 11.71], [9.932, 1.533, 7.388], [9.313, 4.725, 10.899], [9.776, 10.191, 10.831], [4.511, 7.265, 11.638], [4.771, 2.489, 8.91], [2.397, 10.268, 10.98], [5.364, 4.659, 10.834], [3.667, 1.329, 8.534], [3.081, 6.355, 9.788], [2.744, 3.464, 5.46], [8.448, 7.494, 6.686], [3.072, 1.233, 19.732], [4.354, 6.826, 14.429], [3.612, 7.319, 6.417], [2.139, 7.253, 12.404], [7.721, 10.218, 5.948], [0.664, 5.128, 5.768], [2.115, 6.365, 8.465], [6.062, 6.389, 8.155], [1.933, 2.219, 15.135], [2.249, 4.91, 6.009], [8.604, 1.15, 8.241], [9.87, 1.815, 5.784], [2.885, 3.777, 10.639], [2.636, 8.801, 10.32], [9.883, 8.667, 10.296], [9.361, 3.34, 5.447], [0.924, 1.578, 5.319], [7.606, 2.42, 8.057], [9.434, 7.773, 7.964], [8.337, 8.736, 5.646], [9.866, 7.337, 9.437], [4.711, 6.505, 7.295], [4.799, 2.291, 11.648], [7.852, 10.403, 7.561], [8.886, 10.16, 12.153], [9.651, 4.77, 6.19], [9.295, 4.494, 7.763], [0.725, 6.539, 9.192], [6.132, 10.405, 5.603], [3.072, 6.178, 5.36], [9.057, 6.185, 10.24], [4.128, 8.732, 5.83], [7.008, 7.414, 7.38], [8.808, 6.131, 5.856], [6.715, 4.896, 8.145], [2.352, 7.602, 7.426], [6.58, 5.026, 13.711], [8.712, 0.802, 5.205], [3.257, 10.271, 12.366], [2.51, 1.845, 7.516], [9.083, 0.699, 9.729], [8.685, 6.728, 14.064], [0.309, 4.13, 10.868], [9.714, 1.125, 23.437], [4.142, 6.144, 19.332], [9.44, 9.888, 19.331], [8.394, 2.914, 17.78], [7.325, 1.37, 13.37], [9.684, 2.875, 21.482], [0.867, 2.876, 17.934], [2.531, 6.707, 18.373], [2.029, 8.111, 23.51], [5.15, 8.08, 19.736], [8.433, 4.555, 19.669], [5.329, 9.656, 17.669], [5.838, 4.613, 21.967], [9.718, 8.117, 23.446], [9.681, 9.864, 21.49], [1.835, 7.897, 15.763], [6.958, 2.866, 21.67], [4.468, 1.117, 23.449], [9.687, 6.375, 21.481], [5.688, 1.024, 19.687], [1.714, 6.369, 21.681], [4.391, 2.792, 19.362], [3.09, 4.989, 16.078], [10.911, 4.682, 19.846], [4.47, 8.108, 23.437], [8.428, 6.366, 23.063], [0.511, 4.769, 15.55], [11.094, 4.621, 21.968], [7.238, 4.896, 16.24], [10.695, 8.125, 19.725], [8.422, 2.87, 23.063], [4.435, 6.346, 21.489], [9.608, 6.305, 19.419], [4.221, 9.983, 19.404], [11.094, 8.116, 21.98], [4.428, 9.87, 21.492], [4.429, 2.857, 21.483], [4.468, 4.604, 23.443], [11.095, 1.118, 21.975], [2.027, 1.119, 23.505], [2.025, 4.619, 23.501], [8.426, 9.868, 23.071], [6.668, 7.945, 18.1], [3.189, 4.28, 18.869], [1.706, 2.868, 21.684], [3.179, 9.864, 23.08], [7.279, 8.114, 23.494], [1.707, 9.866, 21.697], [9.75, 2.939, 19.342], [7.033, 4.6, 18.173], [7.273, 4.617, 23.492], [6.532, 9.353, 13.248], [9.715, 4.625, 23.434], [1.725, 4.812, 17.436], [7.16, 1.384, 18.063], [4.116, 10.342, 14.923], [8.431, 1.16, 19.613], [3.178, 6.36, 23.074], [1.175, 8.168, 17.496], [10.679, 6.188, 17.676], [5.837, 1.118, 21.972], [8.092, 6.433, 18.068], [7.275, 1.123, 23.496], [10.92, 1.117, 19.852], [2.631, 9.511, 18.361], [5.846, 8.112, 21.97], [1.681, 1.008, 18.221], [6.953, 9.867, 21.686], [8.006, 8.473, 19.504], [3.178, 2.864, 23.071], [6.96, 6.363, 21.672], [5.554, 4.585, 19.885], [8.695, 4.712, 12.387], [6.199, 1.096, 16.153], [9.685, 8.201, 16.515], [6.978, 6.662, 11.889], [0.886, 3.329, 14.37], [3.439, 1.658, 13.556], [5.793, 2.966, 17.938], [5.495, 6.223, 17.861], [4.826, 3.119, 14.288], [8.617, 10.016, 14.758], [9.098, 6.052, 15.975], [4.628, 8.686, 13.417], [6.398, 3.066, 12.86], [5.182, 5.025, 15.331], [9.954, 2.7, 14.151], [1.686, 2.369, 12.543], [4.767, 0.332, 16.401], [10.802, -0.364, 17.778], [3.703, 1.347, 17.321], [7.148, 8.224, 16.189], [2.276, 6.374, 14.388], [8.194, -0.315, 17.448]]}, "run_times": ["melt and quench of 2 cells with the learned potential PET-MAD, 64 runs (166 atoms): 2,154 to 5,784 s each on 4 vCPUs (AMD EPYC, Intel Xeon).", "r²SCAN relaxation, 128 runs (166 atoms): 105 to 1,331 s each on 16 vCPUs (AMD EPYC, Intel Xeon).", "HSE06 single point, 4 runs (166 atoms): 448 to 877 s each on 16 vCPUs (AMD EPYC, Intel Xeon)."]}